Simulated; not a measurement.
{"material": "amorphous SiO₂/largely crystalline HfO₂ with an oxide layer of 50% In and 50% La, at 10.9×10¹⁴ cations/cm²", "family": "thinner and thicker dipole layers between amorphous silica and largely crystalline hafnia", "design": {"dopant": "In", "codopant": "La", "share": 50, "cations": 12}, "added_cations_1e14_per_cm2": {"In": 5.44, "La": 5.44}, "method": "Learned potentials made this structure. NEP89 quenched the two films, and PET-MAD relaxed them, and then, with every mass set to 25 u, melted the middle of the stack at 5000 K, held it at 3200 K for 4.5 ps, cooled it to 1400 K in 9 ps and then to 100 K, and relaxed it. r²SCAN at 500 eV (PAW, Γ point, dipole correction) then relaxed it for up to 12 steps, towards 0.12 eV/Å. Atoms tagged 0 stayed where the potentials put them, and those tagged 2 moved as one body. The undoped stacks' and crystalline oxides' values were calculated beforehand in the DFT code, with the same PAW files. A threshold shift is the vacuum step of a blank, which is the same stack with a layer of HfO₂, less this stack's. The blank's layer has as many cations as this one. What HSE06 adds to the blank is taken from a blank with eight. No cell was tested for whether bonds still join the silica to the hafnia.", "check_against_measurements": "At this dose the method failed its check. With La, Al and Y, mean shifts from the blank were 0.37 V off, where predicting no shift gives 0.29, though the three came out in the measured order. From the stack with no layer, which wasn't the check's zero, they were 0.20 V off. The measured values were interpolated or scaled from other doses, and the other elements and quantities are unchecked at this one. No measured shift was compared for In. Measured with La alone, in other stacks: −55 mV for each 10¹⁴/cm² (Suarez-Segovia et al., IEEE Electron Device Letters), and −0.35 V from a cap of unknown dose (Sato et al., VLSI Symposium 2008).", "limits": "There is no silicon channel, gate metal or fixed charge, and the layer was put at the interface by hand. The potentials have no explicit long-range electrostatics. PET-MAD's energies favour large dipoles more than r²SCAN's do, so it probably exaggerates differences between layers. The slab's free faces can set its gap. The melt's height is fixed by an assumed volume for each oxide, which the added thickness mostly repeats.", "note": "This is one small glass. Its step scatters from glass to glass by 0.6 to 1.2 V, depending on the layer, so only the mean of many is a prediction. A state's shares are as the DFT code divides it among the atoms, and another division would give other shares.", "zero_of_the_shifts": "The blank only adds HfO₂ to HfO₂, which should shift nothing, yet its vacuum step lies 0.41 ± 0.05 V from that of the stack with no layer, for an unknown cause. So the zero of these shifts is unsure by about that much, and those from the blank were mostly more negative than the measured ones.", "threshold_shift_of_all_cells_V": {"mean": -0.712, "standard_error": 0.066, "cells": 126, "mean_from_the_stack_with_no_layer": -0.309}, "r2SCAN": {"vacuum_step_hafnia_less_silica_eV": -1.006, "slab_gap_eV": 3.46, "highest_filled_state_shares": {"O": 0.94, "Si": 0.01, "Hf": 0.0, "In": 0.0, "La": 0.04}, "lowest_empty_state_shares": {"O": 0.56, "Si": 0.04, "Hf": 0.03, "In": 0.33, "La": 0.04}, "threshold_shift_V": -0.84, "largest_force_left_eV_per_angstrom": 0.084, "dopants": {"In": {"effective_coordination_number": 4.64, "oxygen_bond_angstrom": 2.109, "share_of_its_oxygens_on_Si": 0.44, "share_of_its_oxygens_on_Hf": 0.48}, "La": {"effective_coordination_number": 5.09, "oxygen_bond_angstrom": 2.421, "share_of_its_oxygens_on_Si": 0.64, "share_of_its_oxygens_on_Hf": 0.32}}, "Si_O_Si_bridges": 39, "oxygens_on_one_Si": 18, "O_O_bonds": 0}, "structure_from_the_learned_potentials": {"cell_angstrom": [10.5, 10.5, 31.0], "elements": "O O Si O O O O Si Si O O Si O O O Si O O Si Si Si O O Si O O O Si O O Si Si O O O O O Si Si O O O Si Si O O Si O O Si O O O O O O O O O Si O Si Si O O O O Si Si O O Si O Hf O Hf O Hf Hf O O Hf Hf O O O O Hf O O O O O O O Hf O Hf O Hf O Hf O O Hf O O Hf O O O Hf O Hf O O O O O Hf O O O Hf O O O O Hf Hf O Hf Hf Hf O O O Hf O O O O O Hf O O In O La O O La La O O La In In La O O La O O In O O In O O O O O In", "tags": "011101000101001110010010000011001100010010101110111010100001101011110111112211121121222211222112111112122111222222221111121112121221121222211222111111111111111111111111111111", "positions_angstrom": [[2.293, 9.936, 7.375], [6.56, 0.41, 10.997], [3.029, 6.733, 12.236], [3.025, 5.587, 11.097], [10.026, 10.475, 7.58], [3.602, 4.038, 14.19], [7.614, 9.796, 6.271], [3.198, 8.731, 6.781], [0.568, 2.601, 8.848], [1.806, 1.957, 11.53], [9.346, 1.275, 5.483], [3.43, 1.731, 11.258], [1.461, 1.271, 8.856], [9.196, 4.045, 5.615], [5.837, 3.303, 12.698], [6.778, 6.084, 9.938], [4.116, 0.669, 10.193], [6.15, 9.936, 8.427], [1.002, 10.329, 8.275], [5.717, 6.908, 13.934], [3.392, 6.002, 7.657], [3.493, 7.612, 7.933], [7.194, 7.398, 13.541], [0.441, 7.893, 5.98], [5.853, 1.203, 6.465], [0.282, 7.858, 7.622], [1.754, 5.787, 7.723], [6.083, 5.442, 6.922], [8.028, 5.135, 10.358], [2.166, 7.977, 11.631], [0.398, 6.431, 8.432], [9.341, 2.633, 6.404], [5.52, 5.271, 10.639], [3.956, 3.163, 10.757], [2.081, 8.043, 5.708], [0.166, 2.857, 7.306], [4.703, 9.292, 6.299], [4.081, 4.679, 10.245], [6.062, 10.117, 6.81], [10.09, 9.16, 5.399], [10.032, 8.269, 11.825], [6.029, 2.026, 8.926], [2.506, 5.105, 14.786], [9.2, 10.286, 6.175], [0.886, 9.417, 9.682], [1.387, 3.77, 9.658], [0.777, 3.154, 11.082], [9.614, 5.577, 7.837], [0.092, 0.596, 13.613], [4.555, 9.306, 15.05], [8.052, 1.023, 13.262], [6.267, 6.156, 8.365], [2.153, 6.14, 13.526], [4.55, 5.86, 6.456], [2.986, 9.396, 14.536], [10.116, 6.56, 5.468], [7.469, 5.895, 6.149], [5.995, 3.833, 6.926], [8.076, 2.392, 7.384], [5.701, 0.569, 9.637], [4.542, 7.032, 12.761], [9.087, 5.544, 6.26], [9.207, 0.801, 14.424], [3.85, 4.76, 8.627], [0.113, 4.071, 12.163], [8.477, 4.532, 13.838], [6.984, 7.576, 10.49], [0.758, 8.207, 10.774], [6.465, 2.39, 7.408], [9.16, 2.021, 15.511], [0.501, 6.767, 9.983], [5.229, 3.887, 14.101], [6.391, 4.58, 21.996], [8.117, 0.594, 21.487], [4.677, 0.545, 23.591], [8.169, 1.807, 25.17], [0.739, 7.578, 20.764], [1.378, 5.926, 21.529], [2.924, 3.298, 20.11], [6.415, 2.958, 25.599], [1.584, 1.102, 16.115], [7.12, 6.542, 18.511], [9.915, 4.392, 24.068], [9.73, 1.963, 21.309], [4.676, 5.795, 23.586], [9.922, 0.516, 25.544], [1.165, 0.55, 23.587], [4.671, 7.054, 25.168], [1.152, 4.341, 15.199], [8.111, 4.276, 19.918], [9.924, 8.208, 25.597], [8.172, 8.523, 23.784], [4.674, 8.522, 23.779], [8.521, 10.296, 19.701], [6.182, 4.731, 17.972], [4.67, 1.807, 25.17], [5.08, 7.758, 15.171], [4.761, 5.832, 21.484], [3.186, 7.039, 21.436], [6.344, 3.116, 19.301], [6.404, 9.997, 21.972], [1.166, 1.807, 25.169], [0.068, 7.464, 15.283], [1.166, 3.274, 23.778], [1.168, 7.058, 25.164], [2.878, 9.905, 21.926], [6.628, 1.861, 20.98], [10.121, 3.48, 20.01], [6.425, 0.516, 25.542], [4.668, 3.269, 23.775], [2.918, 5.765, 25.53], [9.922, 9.644, 24.071], [8.164, 5.8, 23.587], [2.917, 4.388, 24.065], [8.166, 3.273, 23.78], [1.16, 5.798, 23.584], [4.567, 2.166, 19.629], [2.971, 4.519, 21.934], [6.354, 6.692, 20.608], [9.875, 8.76, 19.882], [1.121, 10.003, 19.806], [2.919, 8.205, 25.596], [8.712, 7.024, 19.934], [4.738, 0.693, 21.313], [9.936, 4.874, 21.832], [6.419, 5.765, 25.543], [1.231, 4.721, 19.961], [6.419, 8.206, 25.601], [3.779, 5.768, 17.932], [6.424, 9.64, 24.073], [8.177, 0.549, 23.589], [1.192, 0.755, 21.395], [8.025, 5.679, 21.406], [6.417, 4.392, 24.07], [10.008, 3.094, 17.995], [9.916, 2.959, 25.597], [2.919, 0.516, 25.538], [8.17, 7.055, 25.171], [2.918, 2.956, 25.595], [4.305, 4.894, 19.782], [9.903, 9.838, 21.89], [1.171, 8.524, 23.773], [9.915, 5.766, 25.54], [2.922, 9.64, 24.07], [3.772, 1.272, 12.811], [7.264, 2.08, 17.98], [5.936, 1.295, 13.394], [3.069, 5.996, 16.023], [10.013, 6.081, 13.45], [10.21, 8.88, 17.843], [8.847, 10.025, 15.426], [1.719, 8.489, 16.517], [7.821, 3.924, 16.056], [2.608, 7.333, 18.414], [5.818, 2.778, 15.128], [8.119, 3.438, 11.772], [8.858, 8.091, 16.292], [1.307, 3.006, 16.848], [7.754, 9.034, 11.946], [7.398, 8.574, 17.797], [10.016, 2.434, 10.159], [9.173, 0.772, 17.588], [4.471, 9.824, 19.798], [5.807, 5.361, 14.483], [5.512, 9.266, 18.145], [5.234, 7.165, 18.139], [5.656, 9.943, 14.068], [2.703, 8.626, 20.201], [8.238, 6.169, 16.866], [2.824, 3.88, 17.966], [4.392, 9.852, 16.573], [1.239, 2.171, 19.829], [2.996, 1.841, 21.593], [2.067, 0.777, 14.098]]}, "structure_after_r2SCAN": {"cell_angstrom": [10.5, 10.5, 31.0], "elements": "O O Si O O O O Si Si O O Si O O O Si O O Si Si Si O O Si O O O Si O O Si Si O O O O O Si Si O O O Si Si O O Si O O Si O O O O O O O O O Si O Si Si O O O O Si Si O O Si O Hf O Hf O Hf Hf O O Hf Hf O O O O Hf O O O O O O O Hf O Hf O Hf O Hf O O Hf O O Hf O O O Hf O Hf O O O O O Hf O O O Hf O O O O Hf Hf O Hf Hf Hf O O O Hf O O O O O Hf O O In O La O O La La O O La In In La O O La O O In O O In O O O O O In", "tags": "011101000101001110010010000011001100010010101110111010100001101011110111112211121121222211222112111112122111222222221111121112121221121222211222111111111111111111111111111111", "positions_angstrom": [[2.293, 9.936, 7.375], [6.471, 0.422, 10.98], [3.092, 6.803, 12.111], [3.114, 5.66, 10.979], [10.026, 10.475, 7.58], [3.618, 4.015, 13.964], [7.614, 9.796, 6.271], [3.198, 8.731, 6.781], [0.568, 2.601, 8.848], [1.819, 1.92, 11.489], [9.346, 1.275, 5.483], [3.431, 1.716, 11.164], [1.461, 1.271, 8.856], [9.196, 4.045, 5.615], [5.84, 3.293, 12.528], [6.801, 6.136, 9.924], [4.061, 0.661, 10.062], [6.15, 9.936, 8.427], [1.002, 10.329, 8.275], [5.762, 6.904, 13.81], [3.392, 6.002, 7.657], [3.493, 7.612, 7.933], [7.261, 7.391, 13.472], [0.441, 7.893, 5.98], [5.853, 1.203, 6.465], [0.282, 7.858, 7.622], [1.754, 5.787, 7.723], [6.083, 5.442, 6.922], [8.139, 5.311, 10.313], [2.217, 8.046, 11.526], [0.398, 6.431, 8.432], [9.341, 2.633, 6.404], [5.627, 5.17, 10.598], [3.937, 3.157, 10.694], [2.081, 8.043, 5.708], [0.166, 2.857, 7.306], [4.703, 9.292, 6.299], [4.144, 4.67, 10.216], [6.062, 10.117, 6.81], [10.09, 9.16, 5.399], [10.034, 8.285, 11.759], [6.029, 2.026, 8.926], [2.529, 5.09, 14.545], [9.2, 10.286, 6.175], [0.879, 9.43, 9.658], [1.369, 3.764, 9.664], [0.77, 3.1, 11.072], [9.614, 5.577, 7.837], [0.129, 0.58, 13.29], [4.593, 9.309, 14.808], [8.088, 1.08, 13.002], [6.267, 6.156, 8.365], [2.184, 6.163, 13.334], [4.55, 5.86, 6.456], [3.043, 9.352, 14.254], [10.116, 6.56, 5.468], [7.469, 5.895, 6.149], [5.995, 3.833, 6.926], [8.076, 2.392, 7.384], [5.658, 0.562, 9.601], [4.608, 7.086, 12.622], [9.087, 5.544, 6.26], [9.269, 0.821, 14.118], [3.85, 4.76, 8.627], [0.114, 4.023, 12.134], [8.416, 4.543, 13.588], [6.864, 7.638, 10.473], [0.776, 8.228, 10.737], [6.465, 2.39, 7.408], [9.277, 2.028, 15.201], [0.525, 6.769, 9.978], [5.247, 3.872, 13.934], [6.545, 4.535, 21.597], [8.261, 0.556, 21.097], [4.837, 0.499, 23.192], [8.329, 1.761, 24.77], [0.872, 7.537, 20.424], [1.532, 5.876, 21.133], [3.075, 3.226, 19.729], [6.575, 2.912, 25.199], [1.558, 1.045, 15.865], [7.242, 6.546, 18.157], [10.075, 4.346, 23.668], [9.886, 1.909, 20.926], [4.836, 5.749, 23.186], [10.082, 0.47, 25.145], [1.326, 0.504, 23.187], [4.831, 7.008, 24.768], [1.177, 4.344, 14.967], [8.268, 4.228, 19.557], [10.084, 8.162, 25.198], [8.332, 8.477, 23.384], [4.834, 8.476, 23.379], [8.664, 10.249, 19.316], [6.321, 4.729, 17.638], [4.83, 1.761, 24.771], [5.114, 7.769, 15.026], [4.914, 5.79, 21.1], [3.34, 6.984, 21.05], [6.474, 3.101, 18.976], [6.565, 9.944, 21.574], [1.326, 1.762, 24.769], [0.126, 7.448, 14.95], [1.326, 3.228, 23.378], [1.328, 7.012, 24.764], [3.026, 9.854, 21.545], [6.782, 1.836, 20.637], [10.268, 3.45, 19.647], [6.586, 0.471, 25.142], [4.829, 3.223, 23.376], [3.078, 5.719, 25.13], [10.082, 9.598, 23.671], [8.325, 5.754, 23.187], [3.077, 4.342, 23.665], [8.326, 3.227, 23.38], [1.32, 5.752, 23.184], [4.723, 2.1, 19.284], [3.126, 4.47, 21.542], [6.507, 6.652, 20.243], [10.014, 8.708, 19.515], [1.263, 9.953, 19.419], [3.079, 8.159, 25.196], [8.852, 6.99, 19.566], [4.89, 0.65, 20.936], [10.1, 4.824, 21.444], [6.58, 5.719, 25.144], [1.384, 4.675, 19.562], [6.579, 8.161, 25.201], [3.931, 5.719, 17.607], [6.585, 9.594, 23.673], [8.337, 0.503, 23.189], [1.326, 0.709, 20.998], [8.184, 5.631, 21.022], [6.578, 4.346, 23.67], [10.103, 3.082, 17.652], [10.077, 2.913, 25.198], [3.079, 0.47, 25.138], [8.331, 7.009, 24.772], [3.078, 2.91, 25.196], [4.487, 4.8, 19.419], [10.047, 9.787, 21.495], [1.331, 8.478, 23.374], [10.076, 5.72, 25.14], [3.082, 9.594, 23.671], [3.82, 1.238, 12.686], [7.402, 2.063, 17.672], [5.965, 1.289, 13.204], [3.125, 5.989, 15.753], [9.996, 6.081, 13.189], [10.307, 8.827, 17.479], [8.874, 10.03, 15.079], [1.811, 8.353, 16.213], [7.925, 3.903, 15.816], [2.728, 7.247, 18.118], [5.836, 2.762, 14.953], [8.066, 3.47, 11.595], [8.912, 8.085, 15.912], [1.415, 2.978, 16.557], [7.747, 9.08, 11.894], [7.488, 8.548, 17.42], [10.007, 2.394, 10.133], [9.346, 0.741, 17.238], [4.609, 9.784, 19.455], [5.803, 5.354, 14.328], [5.617, 9.259, 17.78], [5.339, 7.154, 17.838], [5.742, 9.911, 13.859], [2.849, 8.581, 19.837], [8.385, 6.148, 16.546], [3.0, 3.807, 17.602], [4.397, 9.897, 16.307], [1.378, 2.125, 19.432], [3.123, 1.785, 21.211], [2.07, 0.715, 13.873]]}, "run_times": ["melt and quench of 2 cells with the learned potential PET-MAD, 64 runs (174 atoms): 2,218 to 4,965 s each on 4 vCPUs (AMD EPYC, Intel Xeon).", "r²SCAN relaxation, 128 runs (174 atoms): 149 to 1,180 s each on 16 vCPUs (AMD EPYC, Intel Xeon).", "HSE06 single point, 4 runs (174 atoms): 470 to 795 s each on 16 vCPUs (AMD EPYC, Intel Xeon)."]}